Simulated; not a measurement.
{"formula": "CaPb3", "space_group": "Pm-3m", "property": "Seebeck coefficient against doping and temperature", "of": {"carriers": "holes"}, "method": {"name": "Boltzmann equation at a constant relaxation time, on r²SCAN's bands with spin–orbit coupling", "program": "The DFT code and BoltzTraP2 26.3.1", "known_error": "In our tests on six undoped semimetals at 300 K, it had the wrong sign in four, and missed the measured coefficients by 9 to 177 μV/K. In later tests with the DFT code on ScAs and WSi₂, whose bands overlap by over 1 eV, it had the right signs, and missed their small coefficients by up to 7 μV/K. Our only test on a doped crystal whose bands overlap by over 0.1 eV in r²SCAN was Cu₃SbSe₄, which is really a semiconductor, and there it missed measured coefficients by up to 340 μV/K."}, "notes": ["Each mass is that of one parabolic band with as many holes and the same conductivity or Seebeck coefficient. Those are of the holes alone, and count the undoped crystal's own among them.", "While one sign of carrier conducts, the coefficient depends on how the relaxation time changes with energy, and not on its length. The second set of values has scattering in proportion to the density of states, which in doped crystals missed measurements by more, nearly always falling short, and sometimes had the wrong sign. Among undoped semimetals it had the measured sign in CoSi, NbP, NbAs, TaAs and ScAs, but on r²SCAN's bands not in Fe₂VAl.", "Doping only moves the Fermi level in the static crystal's bands, which is crude at 10²¹ per cm³. Phonon drag and polarons are left out, and whether the crystal can be so doped or so heated isn't calculated."], "caution": "Some of these results are doubtful; see the notes after them.", "values": {"net_doping_per_cm3": [1e+18, 1e+19, 1e+20, 1e+21], "seebeck_coefficient_microvolt_per_K": {"300 K": [-16, -16, -15, 9], "600 K": [-27, -27, -24, 14], "900 K": [-23, -22, -19, 14]}, "seebeck_coefficient_with_scattering_by_density_of_states_microvolt_per_K": {"300 K": [8, 8, 5, -3], "600 K": [12, 11, 10, 3], "900 K": [11, 11, 10, 6]}, "conductivity_over_relaxation_time_1e18_per_ohm_m_s": {"300 K": [260, 260, 260, 240], "600 K": [280, 280, 280, 270], "900 K": [310, 310, 310, 300]}, "undoped_seebeck_coefficient_microvolt_per_K": {"300 K": -16, "600 K": -27, "900 K": -23}, "undoped_seebeck_coefficient_with_scattering_by_density_of_states_microvolt_per_K": {"300 K": 8, "600 K": 12, "900 K": 11}, "undoped_conductivity_over_relaxation_time_1e18_per_ohm_m_s": {"300 K": 260, "600 K": 280, "900 K": 310}, "undoped_carriers_of_each_sign_per_cm3": {"300 K": 1.1e+21, "600 K": 1.1e+21, "900 K": 1.3e+21}, "fermi_level_below_the_valence_band_top_eV": {"300 K": [1.88, 1.88, 1.89, 2.0], "600 K": [1.89, 1.89, 1.9, 2.0], "900 K": [1.91, 1.91, 1.92, 2.0]}, "conductivity_mass_in_electron_masses": {"300 K": [0.35, 0.35, 0.35, 0.26], "600 K": [0.31, 0.31, 0.31, 0.25], "900 K": [0.28, 0.28, 0.28, 0.25]}, "seebeck_mass_in_electron_masses": {"300 K": [0.54, 0.55, 0.67, 2.1], "600 K": [1.1, 1.1, 1.2, 1.9], "900 K": [1.3, 1.3, 1.4, 1.7]}, "highest_power_factor_over_relaxation_time_1e10_W_per_m_K2_s": {"300 K": 1.9, "600 K": 5.5, "900 K": 5.6}, "doping_at_that_power_factor_per_cm3": {"300 K": 1e+21, "600 K": 1e+21, "900 K": 1e+21}, "seebeck_coefficient_at_that_power_factor_microvolt_per_K": {"300 K": 9, "600 K": 14, "900 K": 14}, "overlap_of_these_bands_eV": 2.39}, "structure": {"cell": {"a": 4.914}, "sites": [["Ca", "1a", 0, 0, 0], ["Pb", "3c", 0, 0.5, 0.5]], "relaxed_in": "r²SCAN", "starting_structure": "a measured one from the Crystallography Open Database"}, "ground_state": {"method": "r²SCAN", "program": "dft", "energy_above_hull_meV_per_atom": 0, "magnetic_order": "none"}, "notes_on_the_results": {"notes": ["The undoped crystal's own electrons and holes change the coefficient by 10 μV/K or more up to 10²⁰ per cm³ at 300 K, up to 10²¹ at 600 K and up to 10²¹ at 900 K, and the second set's often at heavier doping and lower temperature too. Those values, of which some even have their sign reversed, hang on the overlap, and on giving electrons and holes the same relaxation time. r²SCAN can close a real gap. HSE06 gives these bands no gap.", "The bands have an overlap of 2.39 eV, against an overlap of 2.39 eV without spin–orbit coupling. A narrow gap or an overlap can change much with the method, and these results with it.", "Within 0.3 eV of their top, the valence bands have maxima at Γ (one valley).", "BoltzTraP2 interpolated the bands from 666 k-points that symmetry leaves distinct, and misses further points in and around the overlap by about 7 meV.", "If the real crystal has a gap, even HSE06 may leave it too narrow or closed, since the structure was relaxed without one, which can move the bonds that set it.", "The undoped values hang on the overlap, and the coefficient above all on the assumption that electrons and holes have the same relaxation time. At 300, 600 and 900 K the two sets disagree even in its sign, so the bands alone don't settle it.", "The highest power factor is sought among the dopings of 10¹⁷ to 10²¹ per cm³ that give the coefficient the carriers' own sign, and leave the Fermi level within 0.5 eV of the overlap. At 300, 600 and 900 K it is still rising at one of those limits. At 300, 600 and 900 K its coefficient is under 100 μV/K in size, so the carriers' own conduction of heat would leave a poor thermoelectric.", "The remaining notes are on the crystal's structure and ground state.", "Learned potentials relaxed some other structures of this formula and put them higher, and DFT didn't calculate them, so one may still be lower."]}, "run_times": {"this_property": ["r²SCAN+SOC single point with band energies (4 atoms, 500 k-points, bands at 28 k-points): 12 s on 4 vCPUs (AMD EPYC).", "r²SCAN+SOC single point with band energies, 3 runs (4 atoms, 500 k-points): from 9 s (bands at 255 k-points) to 15 s (bands at 265 k-points) on 16 vCPUs (AMD EPYC), summing to 37 s.", "BoltzTraP2, band interpolation and Boltzmann transport (4 atoms, 11 bands, 666 irreducible k-points): 24 s on 4 vCPUs (AMD EPYC).", "BoltzTraP2, band interpolation and search for valleys (4 atoms, 11 bands, 666 irreducible k-points): 21 s on 4 vCPUs (AMD EPYC).", "Together these used 14 vCPU-minutes."]}}